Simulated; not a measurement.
{"formula": "K6Hg2O", "space_group": "Fm-3m", "property": "optical response and colour of a metal", "method": {"name": "r²SCAN", "program": "dft", "known_error": "In our tests on 21 metals, its reflectance near 633 nm missed the measured one by 4 percentage points in the median, but by 19 to 28 in copper, TiN and AuAl₂, and in an earlier test by 38 in VN."}, "notes": ["The spectrum is that of independent particles, without local fields or spin–orbit coupling. The free electrons' damping isn't calculated, but taken as 0.1 eV. The transitions between bands are smeared by 0.1 eV, and their lifetimes, which would smooth peaks and dips, are left out.", "A reflectance is a flat surface's at normal incidence, and the colour is that of its mirror reflection in daylight. They and ε are means over polarisations. The film is free-standing and has that mean ε, and the sunlight is AM1.5G. The sphere is far smaller than the wavelength, and a value for a range is a mean over photon energy. The dip is the lowest clear local minimum from 390 to 750 nm, and its place is only rough.", "The lowest plasmon is taken as the first energy at which ε₁ rises through zero with an ε₂ under 2, or under 5 if that zero is sharp. The strongest peak of energy loss can lie far higher."], "caution": "The crystal's structure or ground state is in some doubt; see the notes after the results.", "structure": {"cell": {"a": 11.213}, "sites": [["K", "24e", 0.2289, 0, 0], ["Hg", "8c", 0.25, 0.25, 0.25], ["O", "4a", 0, 0, 0]], "relaxed_in": "r²SCAN", "starting_structure": "a calculated one from the Alexandria database"}, "values": {"unscreened_plasma_energy_of_free_electrons_eV": 2.28, "lowest_plasmon_eV": 2.64, "interband_onset_eV": null, "width_of_clear_window_above_plasmon_eV": 0.21, "reflectance_percent": {"450 nm": 11, "550 nm": 55, "633 nm": 70, "650 nm": 72}, "permittivity_at_633_nm": {"ε1": -3.2, "ε2": 1.5}, "dip_in_reflectance": {"wavelength_nm": 420, "reflectance_percent": 8}, "interband_ε2": {"0.5 eV": 40, "0.75 eV": 19, "1 eV": 8.0, "1.25 eV": 7.7, "1.5 eV": 5.0, "2 eV": 1.4, "3 eV": 1.3, "5 eV": 2.9}, "plasmonic_quality_−ε1/ε2_at_633_nm": 2.2, "colour_CIELAB": {"L*": 78, "a*": -5, "b*": 56, "C*": 56}, "sunlight_absorbed_by_an_opaque_piece_percent": 46, "daylight_through_a_10_nm_film_percent": 86, "absorption_of_a_small_sphere_in_water_um2_per_um3": {"400 to 700 nm": 47, "700 to 1350 nm": 21}, "mean_interband_ε2_from_800_to_2500_nm": 13}, "ground_state": {"method": "r²SCAN", "program": "dft", "energy_above_hull_meV_per_atom": 38, "magnetic_order": "none"}, "notes_on_the_results": {"notes": ["With the transitions between bands, the lowest plasmon lies at 2.64 eV, where the mean ε₁ rises through zero and ε₂, with the free electrons' part, is 0.88.", "Up to 8 eV, the mean ε₂ of the transitions between bands has local peaks of 1.8 at 3.2 eV and 3.1 at 5.0 eV. It is already over 1 at 0.3 eV, the lowest energy that is looked at, so no onset is given. But it falls under 1 higher up. Counting only energies below 5 eV, it stays there longest from 3.46 eV, and that stretch ends at 4.60 eV. It stays under 1 from the plasmon up to 2.84 eV, which is a clear window of 0.21 eV.", "Between 0.5 and 5 eV, a small sphere of it in water absorbs with its most prominent peak at 1.95 eV, where its cross-section for each volume is 137 μm² per μm³ and ε is −3.3 + 1.5i. The sphere's plasmon needs ε₁ near −3.5 and a small ε₂.", "The remaining notes are on the crystal's structure and ground state.", "Spin–orbit coupling takes the ground state's density of states at the Fermi level from 0.59 to 0.43 per eV per atom. So large a change may come from a sharp peak, and is then unreliable."]}, "run_times": {"this_property": ["r²SCAN single point with independent-particle optics (9 atoms, 6×6×6 k-mesh, 144 bands, k·p interpolation between the k-points): 1.8 min on 4 vCPUs (Intel Xeon)."]}}